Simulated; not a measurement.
{"subject": "β-Ga₂O₃ with Cr on 8.33% of the Ga sites (3.2×10²¹ cm⁻³)", "series": ["Dopants on 8.33% of the Ga sites of β-Ga₂O₃ (3.2×10²¹ cm⁻³)", "Cr on Ga in β-Ga₂O₃"], "host": {"name": "β-Ga₂O₃", "space_group": "C2/m", "conventional_vectors_ang": {"a": [12.256, 0.0, 0.005], "b": [0.0, 3.04, 0.0], "c": [-1.389, 0.0, 5.641]}, "about": "Its lattice was relaxed beforehand in our DFT code, with r²SCAN.", "conduction_edge_at": "Γ", "valence_edge_at": "a point 0.70 Å⁻¹ from Γ"}, "cell": {"about": "One neutral dopant in a periodic cell with the undoped lattice, so the dopants form an ordered array, all of them substitutional, with no pairs, clusters or compensating defects. It doesn't show whether so much can be dissolved, or how much of it would be active in a real sample. In particular, one neutral dopant can't form a negative DX centre by taking another's electron.", "formula": "Ga11O18Cr", "nearest_dopants_apart_ang": 5.8, "vectors_ang": [[-1.389, 0.0, 5.641], [6.128, 4.56, 0.002], [-6.128, 4.56, -0.002]]}, "structure": {"method": "r²SCAN in VASP 6.6.1 (our patched build), on a k-mesh of 4×4×4, shifted off Γ, with our own optimiser. PBEsol first relaxed 9 starts with no symmetry in a cell of 60 atoms: the dopant on each of the 2 distinct sites, and on the best one or two, with its neighbours moved out or in, with a bond broken in either of two ways, and shaken. r²SCAN then relaxed the lowest few there, each with the symmetry that it nearly had, and the best once more with no symmetry and a bond stretched. That search was repeated in a cell of 30 atoms, where free electrons cost more, and its best form, if new, was tried too. The lowest, and up to five others that might be lower at this concentration, were then relaxed in this cell. A form with less symmetry is taken only if it's lower by about 0.03 eV. In r²SCAN, a dopant whose valence differs from the replaced atom's began with a moment, and unless one is given lost it, or was lower without it. A hybrid's own relaxation, which wasn't run, might trap a carrier that this leaves free.", "known_error": "The search can miss a lower form for a dopant with two or more spare electrons. ", "site": "Ga 4i, beside 6 O", "point_group": "m", "keeps_the_site's_symmetry": true, "dopant's_move_ang": 0.05, "bonds_ang": ["O 1.959", "O 1.968", "O 1.968", "O 2.002", "O 2.042", "O 2.042"], "moment_bohr_magnetons": 3.0, "the_replaced_atom's_bonds_ang": ["O 1.938", "O 1.945", "O 1.945", "O 2.012", "O 2.073", "O 2.073"], "atoms_near_the_dopant_ang": ["Cr 0.000 0.000 0.000", "O 1.917 0.000 0.403", "O -0.362 1.516 1.203", "O -0.362 -1.515 1.203", "O -1.896 0.000 -0.644", "O 0.170 1.522 -1.350", "O 0.170 -1.522 -1.350"]}, "lattice_strain": {"method": "r²SCAN in VASP 6.6.1 (our patched build): the doped cell's stress, less the undoped cell's and corrected for the plane waves' cutoff and the forces left on its atoms, over the host's stiffness. This is the strain that would free the cell, to first order, averaged over the dopant's orientations. It includes the free carriers' own effect. The bands below are at the undoped lattice, and the gap's further change is the undoped host's under this strain, in r²SCAN.", "known_error": "Against measured lattices, for 17 dopants in Si, Ge, diamond, GaAs, GaSb and two oxides, the median error in the strain over the dopants' density was 0.25 Å³, or 9%, with every sign right, which passed our check. In those oxides, Nb's in SrTiO₃ was 1% too large, and Sn's in In₂O₃ 37% too small. It has no layered host.", "mean_linear_strain_percent": 0.026, "by_axis_percent": {"along a": 0.038, "along b": 0.023, "normal to a and b": 0.017}, "linear_strain_over_the_dopants'_density_ang3": 0.08, "gap's_further_change_eV": -0.005}, "bands": {"method": "Each method is a self-consistent run in VASP 6.6.1 (our patched build) on the structure above, with a Gaussian smearing of 0.08 eV and no spin–orbit coupling. Our own script unfolds its orbitals by projecting them on the host's Bloch states. A doped cell's band edge is where most of the weight of the host's edge state has gone, so the dopant's own states may lie in the gap beyond it. Where the dopant splits degenerate states, an edge or valley is the mean of those that fold onto one k-point of the cell. Changes are from the same cell with no dopant, and an edge's own shift is against the mean potential at the cores of the host's atoms beyond the dopant's neighbours. A share on an atom is that of the weight within all the atoms' spheres. Carriers count as free where over half of their orbital (or 35%, if that gives a whole number of them) lies on the host's few states nearest the edge, or nearly all on its nearest dozen, and the edge itself holds some. Two filled orbitals that share one such state evenly count as one. The plane waves reach 430 eV, with the PAW files Cr_sv_GW, Ga_d_GW and O_GW. The structure and its strain were calculated with Cr_pv. The array folds host states near the conduction edge onto each other, and the dopant's self-consistent potential mixes them. The scattering potential is the root-mean-square matrix element between those that first become nearly level, about 1.74 eV from the edge and 0.87 Å⁻¹ apart, times the cell's volume. Where a second band is nearly level at the same wavevector, the mean includes the element with it too, which may be zero by symmetry. In the Born approximation the rate of scattering between them goes as its square. It isn't a mobility, and says nothing of scattering between other states. It's left out where the dopant mixes them strongly with further levels. Levels are from the doped cell's valence edge, and their ranges are over the k-points that were run. The dopant's own are the states with over a quarter of their weight on it, within the energies that were looked at.", "known_error": "Which of a dopant's carriers are bound, and its own levels, weren't checked against measurements, and one dopant in a cell can't be a mixture of charge states. Mo on 6.25% of In₂O₃'s In sites has no free electrons here in HSE06, though measured Mo-doped films have 2 to 5×10²⁰ cm⁻³. In our tests on F in ZnO and Al in Si, a cutoff of 620 eV with finer grids moved the meta-GGAs' change of gap, Fermi level and mass by at most 1%. For Al in 54 atoms of Si, a finer k-mesh moved HSE06's by 3%, 1% and under 1%. The array's shape matters. For 147 dopants in two shapes of cell, scaled to one concentration, r²SCAN's change of gap differed by a median of 0.012 eV (28% of it), and for one in ten by over 0.04 eV, or more than its own size. ", "HSE06, a screened hybrid": {"k_mesh": "3×3×3, through Γ", "spin": "It was started with a moment, and the array's moments are all parallel. An edge's level is the two spins' mean.", "outcome": "It gives no free carriers.", "moment_bohr_magnetons": {"cell": 3.0, "in_the_dopant's_sphere": 2.73, "in_its_neighbours'": -0.03}, "undoped_gap_eV": 4.151, "gap_change_eV": 0.239, "conduction_edge": {"shift_eV": 0.223, "weight_kept_percent": 96, "on_the_dopant_percent": 0.6, "minority_spin_over_majority_eV": 0.025}, "valence_edge": {"shift_eV": -0.016, "weight_kept_percent": 93, "on_the_dopant_percent": 1.5, "minority_spin_over_majority_eV": 0.052}, "gap_between_the_cell's_filled_and_empty_bands_at_the_k_points_run_eV": 3.686, "scattering_potential_for_electrons_eV_ang3": 26.0, "impurity_bands_in_the_gap": [{"spin": "majority", "mean_eV": 0.18, "range_eV": [0.09, 0.26], "filled_percent": 100, "on_the_dopant_percent": 64, "on_its_neighbours_percent": 19, "can_hold_electrons": 1}, {"spin": "majority", "mean_eV": 0.52, "range_eV": [0.41, 0.69], "filled_percent": 100, "on_the_dopant_percent": 61, "on_its_neighbours_percent": 27, "can_hold_electrons": 2}], "dopant's_own_levels": [{"shell": "d", "lies": "in the gap", "spin": "majority", "mean_eV": 0.4, "range_eV": [0.09, 0.69], "filled_percent": 100, "on_the_dopant_percent": 62}, {"shell": "d", "lies": "in the conduction band", "spin": "majority", "mean_eV": 6.16, "range_eV": [5.81, 6.45], "filled_percent": 0, "on_the_dopant_percent": 67}, {"shell": "d", "lies": "in the conduction band", "spin": "minority", "mean_eV": 7.13, "range_eV": [6.54, 8.42], "filled_percent": 0, "on_the_dopant_percent": 68}], "energies_looked_at_eV": [-1.0, 7.9], "notes": ["The cell's own gap is narrower than that between these edges, since other states lie between them."]}, "r²SCAN, a meta-GGA": {"k_mesh": "6×6×6, shifted off Γ", "spin": "It was started with a moment, and the array's moments are all parallel. An edge's level is the two spins' mean.", "outcome": "It gives no free carriers.", "moment_bohr_magnetons": {"cell": 3.0, "in_the_dopant's_sphere": 2.68, "in_its_neighbours'": 0.0}, "undoped_gap_eV": 2.965, "gap_change_eV": 0.237, "conduction_edge": {"shift_eV": 0.223, "weight_kept_percent": 96, "on_the_dopant_percent": 0.6, "minority_spin_over_majority_eV": 0.031}, "valence_edge": {"shift_eV": -0.014, "weight_kept_percent": 97, "on_the_dopant_percent": 0.6, "minority_spin_over_majority_eV": 0.035}, "gap_between_the_cell's_filled_and_empty_bands_at_the_k_points_run_eV": 1.989, "conduction_band_at_the_level_that_one_electron_for_each_dopant_would_reach": {"slope_over_the_undoped_band's": 0.8, "with_only_the_seven_nearest_put_down_to_the_array": 0.79, "with_the_array's_own_slowing": 0.76, "weight_kept_percent": 67, "on_the_dopant_percent": 21.0, "mostly_in_its_shell": "d", "on_the_replaced_atom_when_undoped_percent": 4.0}, "impurity_bands_in_the_gap": [{"spin": "majority", "mean_eV": 0.97, "range_eV": [0.68, 1.2], "filled_percent": 100, "on_the_dopant_percent": 77, "on_its_neighbours_percent": 15, "can_hold_electrons": 3}], "dopant's_own_levels": [{"shell": "d", "lies": "in the gap", "spin": "majority", "mean_eV": 0.97, "range_eV": [0.69, 1.19], "filled_percent": 100, "on_the_dopant_percent": 77}, {"shell": "d", "lies": "in the conduction band", "spin": "majority", "mean_eV": 4.7, "range_eV": [4.33, 4.92], "filled_percent": 0, "on_the_dopant_percent": 69}, {"shell": "d", "lies": "in the conduction band", "spin": "minority", "mean_eV": 5.45, "range_eV": [4.86, 6.77], "filled_percent": 0, "on_the_dopant_percent": 72}], "energies_looked_at_eV": [-1.2, 6.7], "notes": ["The cell's own gap is narrower than that between these edges, since other states lie between them."]}, "TASK, a meta-GGA made for band gaps": {"k_mesh": "6×6×6, shifted off Γ", "spin": "It was started with a moment, and the array's moments are all parallel. An edge's level is the two spins' mean.", "outcome": "It gives no free carriers.", "moment_bohr_magnetons": {"cell": 3.0, "in_the_dopant's_sphere": 2.84, "in_its_neighbours'": -0.18}, "undoped_gap_eV": 4.06, "gap_change_eV": 0.236, "conduction_edge": {"shift_eV": 0.226, "weight_kept_percent": 96, "on_the_dopant_percent": 0.5, "minority_spin_over_majority_eV": 0.051}, "valence_edge": {"shift_eV": -0.01, "weight_kept_percent": 96, "on_the_dopant_percent": 0.5, "minority_spin_over_majority_eV": 0.006}, "gap_between_the_cell's_filled_and_empty_bands_at_the_k_points_run_eV": 2.956, "impurity_bands_in_the_gap": [{"spin": "majority", "mean_eV": 0.93, "range_eV": [0.85, 1.01], "filled_percent": 100, "on_the_dopant_percent": 81, "on_its_neighbours_percent": 10, "can_hold_electrons": 1}, {"spin": "majority", "mean_eV": 1.23, "range_eV": [1.17, 1.31], "filled_percent": 100, "on_the_dopant_percent": 76, "on_its_neighbours_percent": 17, "can_hold_electrons": 2}], "dopant's_own_levels": [{"shell": "d", "lies": "in the gap", "spin": "majority", "mean_eV": 1.13, "range_eV": [0.85, 1.31], "filled_percent": 100, "on_the_dopant_percent": 78}, {"shell": "d", "lies": "in the conduction band", "spin": "majority", "mean_eV": 4.51, "range_eV": [4.28, 4.67], "filled_percent": 0, "on_the_dopant_percent": 73}, {"shell": "d", "lies": "in the conduction band", "spin": "minority", "mean_eV": 6.42, "range_eV": [5.88, 7.9], "filled_percent": 0, "on_the_dopant_percent": 74}], "energies_looked_at_eV": [-1.1, 7.8], "notes": ["The cell's own gap is narrower than that between these edges, since other states lie between them."]}, "LAK, a meta-GGA made for gaps and bonding": {"k_mesh": "6×6×6, shifted off Γ", "spin": "It was started with a moment, and the array's moments are all parallel. An edge's level is the two spins' mean.", "outcome": "It gives no free carriers.", "moment_bohr_magnetons": {"cell": 3.0, "in_the_dopant's_sphere": 2.69, "in_its_neighbours'": 0.02}, "undoped_gap_eV": 3.246, "gap_change_eV": 0.232, "conduction_edge": {"shift_eV": 0.22, "weight_kept_percent": 96, "on_the_dopant_percent": 0.6, "minority_spin_over_majority_eV": 0.028}, "valence_edge": {"shift_eV": -0.012, "weight_kept_percent": 96, "on_the_dopant_percent": 0.7, "minority_spin_over_majority_eV": 0.036}, "gap_between_the_cell's_filled_and_empty_bands_at_the_k_points_run_eV": 2.416, "impurity_bands_in_the_gap": [{"spin": "majority", "mean_eV": 0.82, "range_eV": [0.53, 1.05], "filled_percent": 100, "on_the_dopant_percent": 75, "on_its_neighbours_percent": 17, "can_hold_electrons": 3}], "dopant's_own_levels": [{"shell": "d", "lies": "in the gap", "spin": "majority", "mean_eV": 0.81, "range_eV": [0.53, 1.04], "filled_percent": 100, "on_the_dopant_percent": 75}, {"shell": "d", "lies": "in the conduction band", "spin": "majority", "mean_eV": 4.93, "range_eV": [4.58, 5.15], "filled_percent": 0, "on_the_dopant_percent": 70}, {"shell": "d", "lies": "in the conduction band", "spin": "minority", "mean_eV": 5.67, "range_eV": [5.0, 7.34], "filled_percent": 0, "on_the_dopant_percent": 72}], "energies_looked_at_eV": [-1.2, 7.0], "notes": ["The cell's own gap is narrower than that between these edges, since other states lie between them."]}, "agreement": "The methods agree on the number of free carriers. At the undoped lattice the gap widens in HSE06, r²SCAN, TASK and LAK."}, "run_times": ["PBEsol relaxation of a doped cell in VASP, 18 runs (30 to 60 atoms): 105 to 1,138 s each on 8 vCPUs (AMD EPYC).", "r²SCAN relaxation of a doped cell in VASP, 7 runs (30 to 60 atoms): 640 to 2,960 s each on 32 vCPUs (AMD EPYC, Intel Xeon).", "r²SCAN stress of the doped cell in VASP (30 atoms): 926 s on 32 vCPUs (Intel Xeon).", "r²SCAN stress of the undoped cell in VASP (30 atoms): 1,010 s on 16 vCPUs (AMD EPYC).", "r²SCAN bands of the doped cell in VASP (30 atoms): 697 s on 32 vCPUs (Intel Xeon).", "r²SCAN bands of the undoped cell in VASP (30 atoms): 907 s on 16 vCPUs (AMD EPYC).", "TASK bands of the doped cell in VASP (30 atoms): 2,119 s on 32 vCPUs (AMD EPYC).", "TASK bands of the undoped cell in VASP (30 atoms): 1,101 s on 16 vCPUs (AMD EPYC).", "LAK bands of the doped cell in VASP (30 atoms): 1,088 s on 32 vCPUs (AMD EPYC).", "LAK bands of the undoped cell in VASP (30 atoms): 1,104 s on 16 vCPUs (AMD EPYC).", "HSE06 bands of the doped cell in VASP (30 atoms): 8,856 s on 32 vCPUs (AMD EPYC).", "HSE06 bands of the undoped cell in VASP (30 atoms): 2,550 s on 32 vCPUs (AMD EPYC)."]}